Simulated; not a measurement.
{"material": "amorphous SiO₂/largely crystalline HfO₂ with an oxide layer of 50% Ag and 50% Sn", "family": "dipole layers between amorphous silica and largely crystalline hafnia", "design": {"dopant": "Ag", "codopant": "Sn", "share": 50}, "added_cations_1e14_per_cm2": {"Ag": 3.63, "Sn": 3.63}, "method": "Learned potentials made this structure. NEP89 quenched the two films, and PET-MAD relaxed them, and then, with every mass set to 25 u, melted the middle of the stack at 5000 K, held it at 3200 K for 4.5 ps, cooled it to 1400 K in 9 ps and then to 100 K, and relaxed it. r²SCAN at 500 eV (PAW, Γ point, dipole correction) then relaxed it for up to 12 steps, towards 0.12 eV/Å. Atoms tagged 0 stayed where the potentials put them, and those tagged 2 moved as one body. The undoped stacks' and crystalline oxides' values were calculated beforehand in the DFT code, with the same PAW files. A threshold shift is the vacuum step of a blank, which is the same stack with a layer of HfO₂, less this stack's.", "check_against_measurements": "This method missed its check: for six elements, differences between mean shifts were 0.32 V off, where 0.25 was allowed and predicting no change gives 0.44. That supports a large change's direction, and not its size. The other quantities are unchecked. No measured shift was compared for Ag. No measured shift was compared for Sn.", "limits": "There is no silicon channel, gate metal or fixed charge, and the layer was put at the interface by hand. The potentials have no explicit long-range electrostatics. PET-MAD's energies favour large dipoles more than r²SCAN's do, so it probably exaggerates differences between layers. The slab's free faces can set its gap. The melt's height is fixed by an assumed volume for each oxide, which the added thickness mostly repeats.", "note": "This is one small glass. Its step scatters from glass to glass by 0.6 to 1.2 V, depending on the layer, so only the mean of many is a prediction. A state's shares are as the DFT code divides it among the atoms, and another division would give other shares.", "zero_of_the_shifts": "The blank only adds HfO₂ to HfO₂, which should shift nothing, yet its vacuum step lies 0.26 ± 0.05 V from that of the stack with no layer, for an unknown cause. So the zero of these shifts is unsure by about that much, and those from the blank were mostly more negative than the measured ones.", "threshold_shift_of_all_cells_V": {"mean": -0.548, "standard_error": 0.089, "cells": 108, "mean_from_the_stack_with_no_layer": -0.274}, "r2SCAN": {"vacuum_step_hafnia_less_silica_eV": -1.547, "slab_gap_eV": 1.433, "highest_filled_state_shares": {"Si": 0.01, "O": 0.53, "Hf": 0.03, "Sn": 0.0, "Ag": 0.43}, "lowest_empty_state_shares": {"Si": 0.01, "O": 0.52, "Hf": 0.06, "Sn": 0.29, "Ag": 0.12}, "threshold_shift_V": 0.154, "largest_force_left_eV_per_angstrom": 0.888, "dopants": {"Ag": {"effective_coordination_number": 3.22, "oxygen_bond_angstrom": 2.334, "share_of_its_oxygens_on_Si": 0.38, "share_of_its_oxygens_on_Hf": 0.62}, "Sn": {"effective_coordination_number": 4.96, "oxygen_bond_angstrom": 2.052, "share_of_its_oxygens_on_Si": 0.06, "share_of_its_oxygens_on_Hf": 0.88}}, "Si_O_Si_bridges": 48, "oxygens_on_one_Si": 1, "O_O_bonds": 0}, "structure_from_the_learned_potentials": {"cell_angstrom": [10.5, 10.5, 29.0], "elements": "Si O O O O O O O O O Si Si O Si O O O O O Si O O Si Si Si O O Si O O O O O Si Si Si Si O O O Si O Si O O Si O Si O O O O O O O Si Si O O Si O Si Si O O Si O O O O O Si Hf Hf O Hf Hf O O O Hf O Hf O O O O O O O O O O O Hf Hf O O O O O O O O O O O Hf O O O Hf O Hf Hf O Hf O O Hf O Hf Hf O O Hf O O Hf O O Hf Hf O Hf O O O Hf O Hf O O Hf O Sn O O O O Ag O Ag O O Ag O Sn Ag O Sn Sn", "tags": "010010000000111110100001100110100011110101010110101010110010011000011110111212122212222222211122112221121221121212111212122211122111212111121221111111111111111111", "positions_angstrom": [[1.001, 0.464, 6.285], [0.817, 9.33, 10.032], [0.733, 9.462, 5.659], [10.414, 1.648, 5.944], [2.722, 8.99, 11.92], [9.079, 9.995, 8.623], [3.467, 5.588, 7.498], [7.79, 6.24, 5.297], [2.524, 7.428, 5.672], [0.857, 7.606, 7.61], [3.625, 1.691, 6.749], [9.263, 5.832, 5.88], [9.098, 1.858, 12.355], [4.188, 9.542, 11.646], [6.284, 1.974, 12.399], [7.583, 4.089, 12.202], [7.318, 6.647, 11.654], [1.061, 4.887, 7.847], [0.573, 0.024, 12.336], [0.24, 6.236, 8.24], [2.949, 3.075, 7.236], [9.174, 3.035, 7.977], [0.988, 7.881, 6.008], [8.162, 5.306, 11.326], [2.334, 3.738, 11.274], [4.939, 6.402, 5.349], [7.831, 2.153, 5.919], [0.059, 1.462, 11.696], [0.304, 6.386, 9.824], [4.55, 7.909, 7.429], [4.879, 1.83, 10.174], [6.599, 3.22, 7.977], [0.977, 0.293, 7.891], [2.572, 4.368, 8.11], [7.705, 2.531, 11.811], [0.048, 10.444, 9.145], [0.516, 6.22, 11.424], [7.42, 9.024, 10.483], [10.41, 6.859, 5.287], [5.36, 8.483, 12.071], [3.802, 6.824, 6.464], [7.746, 2.348, 10.197], [9.294, 2.764, 6.353], [8.084, 4.828, 9.748], [5.089, 1.95, 6.081], [6.435, 7.831, 11.019], [2.686, 3.93, 9.687], [7.906, 3.385, 8.954], [3.598, 8.546, 15.99], [3.947, 0.714, 7.982], [4.26, 0.503, 12.425], [9.305, 6.053, 7.504], [10.337, 1.221, 10.11], [6.349, 5.993, 7.459], [1.185, 2.648, 11.713], [4.769, 1.946, 11.781], [7.565, 9.588, 8.953], [6.233, 4.165, 5.522], [0.542, 7.715, 12.04], [6.339, 5.727, 5.852], [6.504, 0.295, 8.727], [4.969, 0.545, 9.191], [1.142, 9.15, 11.61], [2.498, 0.951, 5.837], [7.126, 8.416, 7.934], [6.422, 2.822, 6.39], [9.533, 4.225, 5.628], [9.661, 5.486, 11.903], [5.653, 7.186, 9.751], [3.709, 3.171, 12.027], [4.432, 9.793, 10.067], [5.906, 7.376, 8.164], [1.876, 2.488, 19.531], [8.862, 2.721, 19.584], [1.847, 3.932, 18.075], [8.821, 6.938, 23.284], [5.432, 8.153, 19.631], [1.817, 8.192, 21.699], [3.535, 8.895, 19.937], [1.82, 0.218, 21.894], [3.57, 9.604, 22.183], [5.32, 8.192, 21.701], [7.008, 5.358, 18.51], [0.073, 5.788, 23.707], [3.57, 2.981, 23.654], [8.82, 5.466, 21.898], [0.07, 8.228, 23.656], [5.318, 2.942, 21.698], [7.066, 2.98, 23.654], [7.069, 8.23, 23.659], [3.571, 0.541, 23.708], [7.638, 0.707, 15.381], [3.617, 4.16, 20.028], [0.272, 2.55, 14.798], [3.57, 4.353, 22.183], [0.07, 9.603, 22.186], [3.589, 1.583, 19.855], [5.382, 4.014, 18.07], [0.07, 2.98, 23.652], [7.069, 0.541, 23.713], [1.82, 2.943, 21.698], [8.836, 4.172, 18.183], [0.09, 4.009, 20.09], [3.571, 5.79, 23.71], [3.716, 5.964, 16.339], [8.819, 8.192, 21.701], [5.322, 0.217, 21.894], [0.102, 0.084, 18.028], [1.159, 8.79, 17.649], [5.319, 5.467, 21.895], [5.78, 9.022, 17.859], [7.069, 9.603, 22.188], [8.832, 6.557, 18.025], [1.821, 6.938, 23.281], [5.27, 2.589, 19.561], [7.066, 4.071, 20.086], [7.041, 0.244, 18.31], [8.819, 0.216, 21.899], [7.136, 1.559, 19.818], [5.32, 1.688, 23.282], [0.292, 5.773, 16.561], [8.82, 1.688, 23.283], [5.319, 6.938, 23.284], [7.068, 5.791, 23.708], [1.79, 1.091, 17.875], [8.468, 9.278, 15.734], [7.119, 6.872, 19.869], [0.07, 0.541, 23.708], [1.821, 1.69, 23.281], [10.489, 9.402, 19.906], [2.118, 6.473, 18.456], [1.663, 8.137, 19.521], [7.068, 4.354, 22.183], [0.027, 1.512, 19.623], [0.071, 4.354, 22.182], [9.155, 7.565, 15.089], [0.028, 6.855, 19.883], [8.77, 1.476, 17.771], [8.816, 7.983, 19.52], [1.823, 5.468, 21.891], [0.166, 5.332, 18.54], [3.566, 8.231, 23.653], [8.819, 2.942, 21.699], [2.005, 7.163, 16.147], [8.366, 3.969, 15.416], [8.817, 5.827, 15.944], [10.102, 0.068, 15.99], [5.03, 6.551, 18.505], [1.778, 5.212, 11.736], [1.664, 6.598, 14.422], [0.993, 4.545, 14.481], [6.792, 6.103, 16.51], [1.838, 1.183, 15.488], [7.118, 9.43, 20.008], [8.606, 9.268, 17.782], [3.717, 0.006, 17.132], [5.445, 1.265, 17.919], [5.296, 7.516, 16.385], [5.418, 0.096, 14.685], [6.552, 8.704, 15.324], [9.078, 2.088, 15.702], [3.608, 5.048, 18.172]]}, "structure_after_r2SCAN": {"cell_angstrom": [10.5, 10.5, 29.0], "elements": "Si O O O O O O O O O Si Si O Si O O O O O Si O O Si Si Si O O Si O O O O O Si Si Si Si O O O Si O Si O O Si O Si O O O O O O O Si Si O O Si O Si Si O O Si O O O O O Si Hf Hf O Hf Hf O O O Hf O Hf O O O O O O O O O O O Hf Hf O O O O O O O O O O O Hf O O O Hf O Hf Hf O Hf O O Hf O Hf Hf O O Hf O O Hf O O Hf Hf O Hf O O O Hf O Hf O O Hf O Sn O O O O Ag O Ag O O Ag O Sn Ag O Sn Sn", "tags": "010010000000111110100001100110100011110101010110101010110010011000011110111212122212222222211122112221121221121212111212122211122111212111121221111111111111111111", "positions_angstrom": [[1.001, 0.464, 6.285], [0.83, 9.246, 9.958], [0.733, 9.462, 5.659], [10.414, 1.648, 5.944], [2.745, 8.823, 11.795], [9.079, 9.995, 8.623], [3.467, 5.588, 7.498], [7.79, 6.24, 5.297], [2.524, 7.428, 5.672], [0.857, 7.606, 7.61], [3.625, 1.691, 6.749], [9.263, 5.832, 5.88], [8.964, 1.67, 12.351], [4.18, 9.462, 11.572], [6.234, 1.933, 12.386], [7.599, 4.03, 12.204], [7.354, 6.612, 11.664], [1.061, 4.887, 7.847], [0.62, -0.17, 12.34], [0.24, 6.236, 8.24], [2.949, 3.075, 7.236], [9.174, 3.035, 7.977], [0.988, 7.881, 6.008], [8.178, 5.254, 11.327], [2.372, 3.703, 11.191], [4.939, 6.402, 5.349], [7.831, 2.153, 5.919], [0.138, 1.403, 11.99], [0.23, 6.384, 9.819], [4.55, 7.909, 7.429], [4.854, 1.79, 10.164], [6.599, 3.22, 7.977], [0.977, 0.293, 7.891], [2.572, 4.368, 8.11], [7.663, 2.461, 11.79], [0.051, 10.462, 9.201], [0.518, 6.162, 11.401], [7.431, 8.997, 10.477], [10.41, 6.859, 5.287], [5.382, 8.452, 12.05], [3.802, 6.824, 6.464], [7.725, 2.34, 10.18], [9.294, 2.764, 6.353], [8.076, 4.82, 9.749], [5.089, 1.95, 6.081], [6.468, 7.793, 11.008], [2.805, 3.905, 9.64], [7.906, 3.385, 8.954], [3.765, 7.794, 15.465], [3.947, 0.714, 7.982], [4.208, 0.424, 12.36], [9.305, 6.053, 7.504], [10.358, 1.103, 10.316], [6.349, 5.993, 7.459], [1.22, 2.645, 11.56], [4.73, 1.887, 11.762], [7.565, 9.588, 8.953], [6.233, 4.165, 5.522], [0.509, 7.649, 12.031], [6.339, 5.727, 5.852], [6.504, 0.295, 8.727], [4.97, 0.52, 9.175], [1.155, 9.043, 11.527], [2.498, 0.951, 5.837], [7.126, 8.416, 7.934], [6.422, 2.822, 6.39], [9.533, 4.225, 5.628], [9.69, 5.376, 11.893], [5.677, 7.147, 9.749], [3.715, 3.14, 12.018], [4.465, 9.732, 10.012], [5.906, 7.376, 8.164], [1.983, 1.653, 19.011], [8.931, 1.838, 19.021], [1.971, 3.064, 17.455], [8.913, 6.036, 22.747], [5.52, 7.23, 19.12], [1.91, 7.29, 21.163], [3.632, 8.007, 19.411], [1.913, -0.684, 21.358], [3.662, 8.702, 21.646], [5.412, 7.29, 21.165], [7.071, 4.493, 17.996], [0.165, 4.886, 23.171], [3.662, 2.08, 23.118], [8.912, 4.564, 21.361], [0.162, 7.326, 23.12], [5.411, 2.04, 21.161], [7.158, 2.078, 23.117], [7.162, 7.329, 23.122], [3.664, -0.361, 23.171], [7.923, -0.135, 14.439], [3.652, 3.243, 19.467], [0.426, 1.774, 13.729], [3.662, 3.451, 21.646], [0.162, 8.701, 21.649], [3.668, 0.691, 19.297], [5.452, 3.106, 17.501], [0.163, 2.078, 23.116], [7.161, -0.361, 23.176], [1.913, 2.041, 21.162], [8.928, 3.339, 17.684], [0.227, 3.132, 19.531], [3.663, 4.889, 23.174], [3.897, 5.248, 15.871], [8.911, 7.291, 21.165], [5.414, -0.685, 21.357], [0.173, -0.705, 17.478], [1.278, 7.987, 17.118], [5.411, 4.565, 21.358], [5.915, 8.057, 17.354], [7.162, 8.701, 21.651], [8.921, 5.727, 17.466], [1.914, 6.036, 22.745], [5.354, 1.692, 19.01], [7.126, 3.177, 19.532], [7.157, -0.646, 17.813], [8.911, -0.686, 21.362], [7.208, 0.665, 19.318], [5.413, 0.786, 22.745], [0.4, 4.924, 16.033], [8.912, 0.787, 22.746], [5.412, 6.036, 22.747], [7.161, 4.89, 23.171], [1.854, 0.334, 17.291], [8.652, 8.506, 15.105], [7.263, 5.99, 19.344], [0.163, -0.361, 23.172], [1.913, 0.788, 22.745], [10.587, 8.548, 19.368], [2.219, 5.619, 17.947], [1.754, 7.29, 19.002], [7.161, 3.452, 21.646], [0.115, 0.659, 19.075], [0.163, 3.452, 21.646], [9.205, 6.738, 14.535], [0.113, 6.002, 19.332], [8.793, 0.601, 17.23], [8.912, 7.139, 18.965], [1.915, 4.566, 21.355], [0.25, 4.481, 18.006], [3.658, 7.33, 23.117], [8.911, 2.04, 21.163], [2.17, 6.483, 15.724], [8.66, 3.13, 14.911], [8.928, 5.031, 15.454], [10.261, -0.581, 15.436], [5.128, 5.542, 18.208], [1.821, 5.195, 11.569], [1.677, 6.064, 14.013], [1.153, 3.932, 13.939], [6.866, 5.268, 15.965], [1.858, 1.553, 15.427], [7.228, 8.53, 19.48], [8.752, 8.448, 17.184], [3.768, -0.702, 16.476], [5.569, 0.362, 17.363], [5.468, 6.784, 15.781], [5.658, -0.369, 14.343], [6.72, 8.045, 14.85], [9.28, 1.236, 14.831], [3.718, 4.198, 17.626]]}, "run_times": ["melt and quench of 2 cells with the learned potential PET-MAD, 64 runs (162 atoms): 2,588 to 4,811 s each on 4 vCPUs (AMD EPYC, Intel Xeon).", "r²SCAN relaxation, 127 runs (162 atoms): 123 to 1,212 s each on 16 vCPUs (AMD EPYC, Intel Xeon).", "HSE06 single point, 3 runs (162 atoms): 427 to 565 s each on 16 vCPUs (AMD EPYC)."]}